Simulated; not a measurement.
{"formula": "Cu3Se2", "space_group": "P-42_1m", "property": "surface energy and work function", "of": {"face": "(1 1 0)", "terminations": ["Cu2Se2, with Cu at 1.30 Å beneath it as cut", "Cu, with Se at 0.77 Å beneath it as cut"]}, "method": {"name": "r²SCAN on a slab", "program": "dft", "known_error": "In our r²SCAN tests, work functions were 0.2 eV too low on average and up to 0.7 (37 faces of 16 crystals), and five elements' mean surface energies within 21% of measurement; compounds' are untested."}, "notes": ["The surface stress is rough: in our test on one face of a metal, it went from 0.8 to 1.9 N/m with the mesh and the thickness.", "The cut breaks 15.5 Cu–Se (2.44 to 2.52 Å) and 7.8 Cu–Cu (2.60 to 2.64 Å) bonds per nm², for the two new faces together.", "The slab's two sides differ, so its energy and stress are their means, and any pair of numbers is in the order of the terminations.", "The slab is bare and stoichiometric. A learned potential (PET-OMat) chose its cut and starting positions, from which r²SCAN relaxed it, with its middle held. A reconstruction may have been missed, and no other thickness was tried."], "caution": "Some of these results are doubtful; see the notes after them.", "values": {"mean_surface_energy_J_per_m2": 0.5, "work_function_eV": [5.39, 5.46], "mean_tensile_surface_stress_averaged_over_directions_N_per_m": 0.8, "outer_atoms_move_out_from_slab_middle_A": [{"Cu": -0.37, "Se": 0.12}, {"Cu": -1.3}]}, "structure": {"cell": {"a": 6.336, "c": 4.32}, "sites": [["Cu", "2a", 0, 0, 0], ["Cu", "4e", 0.145, 0.645, 0.2396], ["Se", "4e", 0.2697, 0.7697, 0.7356]], "relaxed_in": "r²SCAN", "starting_structure": "a measured one from the Crystallography Open Database", "slab": {"atoms": 30, "thickness_A": 13.4, "surface_cell": {"a": 4.32, "b": 8.96, "gamma": 90.0}}}, "ground_state": {"method": "r²SCAN", "program": "dft", "energy_above_hull_meV_per_atom": 0, "magnetic_order": "ferromagnetic", "kind_of_order_is_decided_in_this_method": false}, "notes_on_the_results": {"notes": ["Relaxing forms new Cu–Se bonds of 2.51 Å in place of severed ones.", "It moves Cu atoms by up to 1.6 Å, so the values are of a face that has rearranged, and may no longer end as it was cut.", "The slab loses the crystal's weak moments, of up to 0.12 μB, so its energy is counted from the crystal without them. A run can lose moments even where they would lower its energy, so a slab with moments may be lower.", "Another cut of this face gives 0.55 J/m², as the mean of its two sides.", "The remaining notes are on the crystal's structure and ground state.", "The magnetic order is undecided, since the lowest states are too close to rank with confidence. DFT often gives a metal weak moments that the real one lacks, so this one's may not be real."]}, "run_times": {"this_property": ["The learned potential PET-OMat, first guess at the structure, which DFT may not use (10 atoms): 9 s on 4 vCPUs (AMD EPYC).", "The learned potential PET-OMat, screening and relaxations of candidate slabs, 4 runs (at most 96 atoms): from 41 s (1 face) to 7.2 min (13 faces) on 16 vCPUs (AMD EPYC), summing to 13 min.", "r²SCAN relaxation in a fixed cell, 8 runs (spin-polarised, cell with vacuum): from 63 s (30 atoms, 36 k-points, 4 steps) to 4.7 min (60 atoms, 25 k-points, 5 steps) on 16 vCPUs (AMD EPYC), summing to 25 min.", "r²SCAN single point, 16 runs: from 13 s (10 atoms, 1,296 k-points) to 3.7 min (20 atoms, 735 k-points, spin-polarised) on 16 vCPUs (AMD EPYC), summing to 25 min.", "Together these used 17 vCPU-hours.", "These runs were for 4 cuts of its faces together."]}}